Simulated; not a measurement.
{"formula": "SrRh3Si7", "space_group": "R-3c", "property": "electric field gradients and quadrupole couplings", "method": {"name": "r²SCAN", "program": "dft", "known_error": "In our tests on 74 crystals, 83 quadrupole couplings of various elements lay typically 10% from the measured ones, and within 25% four times in five, though small ones can be far off."}, "notes": ["The gradients are for atoms at rest. Vzz is the tensor's principal value of largest size. A coupling is the size of eQVzz/h, for the isotope's tabulated quadrupole moment Q (Stone, IAEA, INDC(NDS)-0833, 2021). A site's number counts its element's sites in the structure's order."], "caution": "Some of these results are doubtful; see the notes after them.", "structure": {"cell": {"a": 7.661, "c": 20.127}, "sites": [["Sr", "6b", 0, 0, 0], ["Rh", "18e", 0.3186, 0, 0.25], ["Si", "6a", 0, 0, 0.25], ["Si", "36f", 0.0114, 0.1991, 0.1381]], "relaxed_in": "r²SCAN", "starting_structure": "a guess, made by putting other elements into a known structure and scaling its cell"}, "values": {"sites": {"Sr": {"Vzz_1e21_V_per_m2": 4.36, "asymmetry": 0.0, "Vzz_axis": "along c", "isotope": "87Sr", "quadrupole_coupling_size_MHz": 32.1, "highest_NQR_line_MHz": 5.36}, "Rh": {"Vzz_1e21_V_per_m2": -4.61, "asymmetry": 0.37}, "Si1": {"Vzz_1e21_V_per_m2": 4.01, "asymmetry": 0.0}, "Si2": {"Vzz_1e21_V_per_m2": 4.18, "asymmetry": 0.7}}}, "ground_state": {"method": "r²SCAN", "program": "dft", "energy_above_hull_meV_per_atom": 42, "magnetic_order": "none"}, "notes_on_the_results": {"notes": ["At Rh, Si1 and Si2, a coarser mesh of k-points may change the gradient by up to a quarter, or by 0.04 × 10²¹ V/m² where it is small."]}, "run_times": {"this_property": ["r²SCAN single point with electric field gradients, 2 runs (22 atoms): 9 s (320 k-points) and 14 s (700 k-points) on 16 vCPUs (AMD EPYC)."]}}